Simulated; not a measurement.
{"formula": "MgSnO3", "space_group": "Pnma", "property": "orbital make-up of the electronic states", "method": {"name": "r²SCAN, with Löwdin's projections of the states", "program": "our DFT code", "known_error": "In our tests on 61 crystals, our DFT code and VASP agreed within 0.05 eV on a centre and 1 point on a share nine times in ten, but another choice of orbitals often changes a share by 10 to 60% of itself, and typically moves a centre by 0.1 eV, or by 0.3 for an early metal's d and 0.7 for a metal's p."}, "notes": ["Our DFT code projects the states on free atoms' orbitals, made orthogonal by Löwdin's method, and our own script averages over energy, so counts and shares are approximate.", "A shell's centre is the mean energy of the middle 80% of its filled states, over all its element's atoms, and its marks are the means around their 10% and 90% points. Its count includes its share of the bonds, so a formally empty shell has one too.", "What a shell has below the lowest energy that is counted, as in the 2s bands of N, O and F, is left out, so its count can be short.", "Energies are from the valence-band top, and states are counted down to −12 eV, or −17 for Sn 5s. A shell may have gaps between its marks, so its centre is a mean and needn't be a level. Weight in a distant band can pull a mark far out, and the centre too.", "The shares of the highest filled and the lowest empty state are means over any states that are degenerate with them. Those within 0.3 eV can differ, since a flatter band nearby can outweigh that state.", "These states are calculated without spin–orbit coupling, which would split Sn 5p.", "The remaining notes are on the crystal's structure and ground state.", "The gap in r²SCAN is typically 20 to 30% too narrow, by our tests."], "caution": "Some of these results are doubtful; see the notes after them.", "structure": {"cell": {"a": 5.398, "b": 7.73, "c": 5.259}, "sites": [["Mg", "4c", 0.0432, 0.25, 0.5001], ["Sn", "4a", 0, 0, 0], ["O", "4c", 0.4159, 0.25, 0.366], ["O", "8d", 0.1773, 0.5711, 0.3282]], "relaxed_in": "r²SCAN", "starting_structure": "a calculated one from the Alexandria database"}, "values": {"filled_shells": {"Sn 5s": {"electrons_per_atom": 0.6, "centre_eV": -6.31, "lower_mark_eV": -8.7, "upper_mark_eV": -4.1}, "Sn 5p": {"electrons_per_atom": 0.9, "centre_eV": -3.64, "lower_mark_eV": -5.3, "upper_mark_eV": -2.0}, "O 2p": {"electrons_per_atom": 5.2, "centre_eV": -1.95, "lower_mark_eV": -4.8, "upper_mark_eV": -0.3}}, "shares_within_0.3_eV_of_the_valence_band_top_percent": {"O 2p": 98, "the rest": 2}, "shares_within_0.3_eV_of_the_conduction_band_bottom_percent": {"Sn 5s": 36, "O 2p": 18, "Sn 5p": 1, "the rest": 46}, "shares_of_the_highest_filled_state_percent": {"O 2p": 98, "the rest": 2}, "shares_of_the_lowest_empty_state_percent": {"Sn 5s": 35, "O 2p": 15, "the rest": 50}}, "ground_state": {"method": "r²SCAN", "program": "our DFT code", "energy_above_hull_meV_per_atom": 74, "magnetic_order": "none"}, "notes_on_the_results": {"notes": ["The rest of the states lies in shells that aren't named, such as most elements' outer s, or in no orbital, as between the atoms. At the conduction-band bottom it is so large that the named shells are a poor description. Most metals' empty p shells aren't projected on, so their neighbours' counts and shares take in part of that weight.", "The remaining notes are on the crystal's structure and ground state.", "Another structure of this formula, one from the Materials Project in space group R-3, lies 65 meV per atom below the crystal."]}, "run_times": {"this_property": ["Our DFT code, r²SCAN single point with density of states (20 atoms, 100 k-points, 847-point k-mesh for the density of states): 21 s on 16 vCPUs (AMD EPYC)."]}}